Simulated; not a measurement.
{"fragment": "HCl", "formula": "HCl", "covered_by": "Si*, 12 in the cell, or 10.4 a nm²", "face": "NiSi₂(111)", "about": "Part of a network of reactions for the thermal atomic layer deposition of NiSi2 on itself. The slab was cut from the crystal at rev-vdW-DF2's lattice (a = 5.437 Å), and is 10.9 Å thick, with its lowest 50% of atoms held and Si outermost. In rev-vdW-DF2 it had the lowest surface energy of 18 endings of 9 low-index faces that aren't polar, each in its smallest cell, at chemical potentials midway between those of the film's equilibria with its two neighbouring solids. In rev-vdW-DF2's tests of this slab with Cl, CO and an adatom, a finer k-mesh than the energies' moved an energy of adsorption by up to 0.02 eV (2.5%), a wider cell (where the site was the same) by 0.009 eV (1.1%), and more held layers by 0.01 eV (1.2%), where the percentages are of those energies' mean size.", "method": "Plane-wave PAW DFT in our DFT code. rev-vdW-DF2 made the structures and vibrations, from starts that learned potentials proposed, and r²SCAN+rVV10, optB88-vdW and RPBE are single points on those structures. optB88-vdW is close kin to rev-vdW-DF2, so their agreement shows little. RPBE has no dispersion, so it binds large fragments too weakly, to the slab and to each other. A star marks what is adsorbed. Energies are electronic, with no zero-point energy unless they say so. PET-MAD ran with D3 dispersion. The slab is Ni36Si72, with its lowest 54 atoms held, in a cell of 1.15 nm² by 27.5 Å, with a dipole correction. Its k-mesh is 2×2 shifted for structures and 3×3 shifted for energies, which are extrapolated from a Gaussian smearing of 0.2 eV. Each energy had a search for lower electronic states. rev-vdW-DF2's also tested for a magnet, and the other methods have spin only where it found one. In a bond or a structure the slab's atoms are marked (s) and the layer's (l), and z is from the slab's highest atom under the layer alone. Atoms count as bonded within 1.22 times the sum of their covalent radii plus 0.1 Å, and hollows of different stacking aren't told apart. Wavenumbers are with the slab held still, so by the reduced mass the stretch of a bond to one of its atoms is too low, by up to about half where that atom is much the lighter. The layer is held still too, so the stretch of a heavy atom's bond to one of its light atoms can be several times too low. The layer serves as the surface. Its atoms stay near their places in the lowest arrangement found in which all touch the slab, and none of the slab's moves by over about 1.8 Å. Each energy is taken against that layer alone. Whatever the equation names is added to the whole layer. Whether such a layer would form, or last at a process's temperature, isn't tested here.", "the_layer_alone_in_rev-vdW-DF2": {"copies_by_their_bonds": {"Si to 1 Si": 6, "Si to 1 Ni and 3 Si": 3, "Si to 1 Ni and 1 Si": 3}, "contacts_of_bonding_length_between_copies": {"Si–Si": 15}}, "known_errors": ["Against 9 binding energies of H, O and small molecules on Ru, Rh and Ir, derived from measurements, the mean absolute error was 0.33 eV (29% of the mean size) in rev-vdW-DF2, 0.49 (43%) in r²SCAN+rVV10, 0.33 (29%) in optB88-vdW and 0.29 (25%) in RPBE. In rev-vdW-DF2, all of them were too strong. RPBE's error is mostly that of NH₃ and two alkanes, which it binds too weakly or not at all. In rev-vdW-DF2, 7 differences between them of over 0.2 eV (0.61 on average) were 25% off, and 100% had the right sign. So rev-vdW-DF2 missed our pass mark (0.2 eV and 25%, with differences under 50% off and 85% right in sign). Trends between faces are barely tested. No measured case had a halogen, a precursor or a large ligand, or was on Mo or a compound.", "That check is of clean faces. Among spectators only two values were checked, water's binding among O on Ru and CO's barrier to burning among O on Rh (with 0.44 of a layer, against the measured 0.5), and the mean absolute error was 0.18 eV (20% of the mean size) in rev-vdW-DF2, 0.33 (37%) in r²SCAN+rVV10, 0.18 (21%) in optB88-vdW and 0.27 (30%) in RPBE. These are too few for a pass.", "A lower arrangement may exist. A fragment that is no step's reactant has seldom had such a start.", "Of 161 random states and tops on covered faces, a search twice as long from another seed found one lower by over 0.1 eV for 29 (18%), by 1.12 eV at most, and only a higher one for 25. It found one for 1 of the 2 that had none.", "In 14 random cases with no spin in the narrower cells, VASP's r²SCAN+rVV10 gave the saddles' heights over their two ends within 0.008 eV of this program's on average (1.0% of their mean size), and 0.04 eV at worst."], "search": "The learned potential PET-MAD relaxed 32 starts, and then 16 changes to the lowest. Another learned potential relaxed the lowest again, with more starts. DFT relaxed 3 of the proposed structures.", "reaction": "HCl(g) → HCl*", "its_energy_eV": {"covered": {"rev-vdW-DF2": -0.4, "r²SCAN+rVV10": -0.42, "optB88-vdW": -0.45, "RPBE": -0.05, "range": "0.40 eV, 121% of their mean size (0.05 eV without RPBE)", "signs": "agree"}, "clean": {"rev-vdW-DF2": -0.2, "r²SCAN+rVV10": -0.2, "optB88-vdW": -0.23, "RPBE": 0.01}}, "rise_from_the_clean_face_eV": {"rev-vdW-DF2": -0.21, "r²SCAN+rVV10": -0.23, "optB88-vdW": -0.22, "RPBE": -0.07, "range": "0.16 eV, 88% of their mean size (0.02 eV without RPBE)", "signs": "agree"}, "in_rev-vdW-DF2": {"bonded": "no bond to the slab", "bonded_on_the_clean_face": "no bond to the slab", "bonds_to_the_slab_Å": "none, and the nearest contact is 2.17 Å", "own_bonds_Å": {"Cl1–H2": 1.37}, "bader_charge_e": -0.16, "bader_charges_e": {"Cl1": -0.41, "H2": 0.25}, "work_function_eV": {"the_layer_alone": 4.8, "with_it": 5.04}, "wavenumbers_cm-1": "19 48 99 493 506 1831", "structure_Å": "Cl1 0.00 0.00 3.75; H2 0.01 1.28 3.27"}, "run_times": ["a search for a fragment's layers with the learned potential PET-MAD (129 atoms): 3,088 s on 16 vCPUs (AMD EPYC).", "anneals by molecular dynamics, and relaxations with a learned potential, and not DFT (120 atoms): 154 s on one shared H100.", "relaxations with a learned potential, and not DFT, 2 runs (120 to 122 atoms): 1 to 9 s each on one shared H100.", "rev-vdW-DF2 relaxation of a slab in our DFT code, 7 runs (120 to 122 atoms): 58 to 419 s each on 16 vCPUs (AMD EPYC, Intel Xeon).", "rev-vdW-DF2 single point on a slab in our DFT code, with a search for lower electronic states, 3 runs (120 to 122 atoms): 66 to 460 s each on 16 vCPUs (AMD EPYC, Intel Xeon).", "a search for a fragment's poses with the learned potential PET-MAD (122 atoms): 310 s on 16 vCPUs (AMD EPYC).", "r²SCAN+rVV10 single point on a slab in our DFT code, with a search for lower electronic states, 2 runs (120 to 122 atoms): 178 to 190 s each on 16 vCPUs (AMD EPYC).", "optB88-vdW single point on a slab in our DFT code, with a search for lower electronic states, 2 runs (120 to 122 atoms): 112 to 152 s each on 16 vCPUs (AMD EPYC, Intel Xeon).", "RPBE single point on a slab in our DFT code, with a search for lower electronic states, 2 runs (120 to 122 atoms): 50 to 62 s each on 16 vCPUs (AMD EPYC, Intel Xeon).", "rev-vdW-DF2 force constants of an adsorbate by finite differences in our DFT code (122 atoms): 343 s on 16 vCPUs (Intel Xeon)."]}